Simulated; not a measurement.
{"formula": "Ca5(BO3)3F", "space_group": "Cm", "property": "an insulator's quasiparticle gap, as photoemission measures it", "method": {"name": "G₀W₀, starting from the crystal as relaxed in r²SCAN", "program": "dft", "settings": {"start": "PBE"}, "as_run": ["G₀W₀ from PBE, by the DFT code, on the structure that r²SCAN relaxed in the DFT code, with the screening's full dependence on frequency and without spin–orbit coupling or phonons."], "by_quantity": ["band gap, least direct gap: G₀W₀ from PBE"], "in_general": "One step of many-body perturbation theory corrects a starting functional's band edges for screened exchange and correlation. Excitons, phonons and spin–orbit coupling, which usually lower absorption edges, are left out. Started from r²SCAN it averaged 0.1 eV above 24 simple solids' measured gaps, and started from HSE06 0.3, scattering by 0.2. From r²SCAN, shallow filled d levels left gaps too narrow, by 1.4 eV in CuCl and 0.5 in ZnO, probably partly because our basis is incomplete. The DFT code calculates the quasiparticle levels. Our own scripts extrapolate them in plane waves and k-points, interpolate the corrections onto the crystal's denser bands, and for heavy atoms may estimate spin–orbit coupling from its effect in r²SCAN.", "caveats": ["One step of GW depends on its start. From PBE it usually leaves gaps too narrow, most with shallow filled d levels, or where it more than doubles PBE's gap."]}, "notes": ["G₀W₀ from PBE, by the DFT code, on the structure that r²SCAN relaxed in the DFT code, with the screening's full dependence on frequency and without spin–orbit coupling or phonons."], "structure": {"cell": {"a": 8.122, "b": 16.041, "c": 3.534, "beta": 100.77}, "sites": [["Ca", "2a", 0, 0, 0], ["Ca", "4b", 0.112, 0.3824, 0.2933], ["Ca", "4b", 0.235, 0.1783, 0.6357], ["B", "2a", 0.3542, 0, 0.6758], ["B", "4b", 0.4194, 0.304, 0.0495], ["O", "2a", 0.1822, 0, 0.5869], ["O", "4b", 0.0569, 0.1453, 0.06], ["O", "4b", 0.2639, 0.3272, 0.8476], ["O", "4b", 0.4321, 0.2282, 0.2368], ["O", "4b", 0.4413, 0.0742, 0.7212], ["F", "2a", 0.7952, 0, 0.3928]], "relaxed_in": "r²SCAN", "starting_structure": "a measured one from the Crystallography Open Database"}, "values": {"band_gap_by_G₀W₀_from_PBE_in_eV": 7.03, "least_direct_gap_by_G₀W₀_from_PBE_in_eV": 7.03, "excess_of_the_least_direct_gap_over_the_band_gap_by_G₀W₀_from_PBE_in_eV": 0}, "notes_on_the_results": {"notes": ["Band gap by G₀W₀: 7.03 eV, direct, at Γ. Other k-points, in another valley or along a flat band, lie so near an edge in energy that whether the gap is direct is too close to tell. Taken at face value, the valence band is 0.04 eV lower at a point near k = (0.33, 0, −0.2) than at Γ. Here k is in the reciprocal axes of the conventional cell.", "In PBE, G₀W₀'s two edge states lie 4.39 eV apart. With bare exact exchange in place of PBE's exchange and correlation they would lie 14.6 eV apart, so screening takes back 7.6 eV. The quasiparticles' weights Z are 0.78 at the top and 0.86 at the bottom.", "Convergence: 24 k-points, with the screening and the empty bands cut off at 100 eV, give an unconverged 6.40 eV. Extrapolating the mesh, from 16 and 24 points, changes that by −0.01 eV. Extrapolating the basis, by runs with harder PAW files and cutoffs of up to 260 eV on a coarser mesh, and by a remainder that is fitted to higher cutoffs in small cells, changes it by +0.64 eV. The numerical error is about ±0.10 eV, mostly from the basis."], "on_the_method": {"caveats": ["The numerical error is about ±0.10 eV, mostly from the basis."], "uncertainty_of_the_calculation": {"band gap": "0.1 eV"}}}, "run_times": {"this_calculation": ["G₀W₀@PBE quasiparticle energies with their ground state, 4 runs (18 atoms): from 40 s (3 k-points, 574 bands, 100 eV screening cutoff) to 5.3 min (3 k-points, 1,148 bands, 165 eV screening cutoff) on 4 vCPUs (Intel Xeon), summing to 13 min.", "G₀W₀@PBE quasiparticle energies with their ground state, 2 runs (18 atoms): 4.7 min (24 k-points, 574 bands, 100 eV screening cutoff) and 5.8 min (3 k-points, 2,213 bands, 260 eV screening cutoff) on 16 vCPUs.", "r²SCAN single point with band energies (18 atoms, 48 k-points, bands at 10 k-points): 13 s on 4 vCPUs (AMD EPYC).", "Together these used 3.6 vCPU-hours."]}}